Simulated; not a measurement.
{"formula": "Ni2Pt8Cu", "space_group": "C2/m", "property": "plasma frequency and Fermi velocity", "method": {"name": "r²SCAN", "program": "The DFT code and BoltzTraP2 26.3.1", "known_error": "In our tests on 28 metals, its plasma frequencies missed the measured ones by 13% in the median and were mostly too high, most of all in the magnets Fe and FeSn, at 1.7 and 2.6 times the measured."}, "notes": ["BoltzTraP2 interpolated the bands from 7676 irreducible k-points. The sums over the Fermi surface are at 300 K, without spin–orbit coupling. The plasma frequency is Drude's, unscreened. All electrons are taken to have one mean free path λ, which isn't calculated. Correlations that make electrons heavier are left out.", "These are the figures of the magnetic order that is given, and can change much with that order.", "The remaining notes are on the crystal's structure and ground state.", "r²SCAN can give a metal moments that are too large, or that the real one lacks, and can choose the wrong order."], "structure": {"cell": {"a": 13.859, "b": 3.86, "c": 6.115, "beta": 106.03}, "sites": [["Ni", "4i", 0.2734, 0, 0.3619], ["Pt", "4i", 0.0971, 0, 0.4568], ["Pt", "4i", 0.181, 0, 0.9209], ["Pt", "4i", 0.3584, 0, 0.8022], ["Pt", "4i", 0.4535, 0, 0.2701], ["Cu", "2a", 0, 0, 0]], "relaxed_in": "r²SCAN", "starting_structure": "a calculated one from the Alexandria database"}, "values": {"plasma_frequency_eV": 3.58, "rms_fermi_velocity_1e5_m_per_s": 2.91, "resistivity_times_mean_free_path_1e-16_ohm_m2": 13.3, "lowest_plasma_frequency_eV": 3.2, "highest_plasma_frequency_eV": 3.85, "resistivity_times_mean_free_path_along_best_axis_1e-16_ohm_m2": 10.9, "resistivity_times_mean_free_path_along_worst_axis_1e-16_ohm_m2": 18.7, "spin_polarisation_of_current_percent": 8}, "ground_state": {"method": "r²SCAN", "program": "dft", "energy_above_hull_meV_per_atom": 26, "magnetic_order": "ferromagnetic"}, "notes_on_the_results": {"notes": ["The plasma frequency is 3.85 eV at 32° from [101], 3.65 along b and 3.20 at 12° from [10−1], with a root mean square of 3.58.", "The resistivity times λ is 10.9 × 10⁻¹⁶ Ω m² along b, 12.4 at 31° from [101] and 18.7 at 12° from [10−1], with a harmonic mean of 13.3.", "The mean plasma frequency is 2.63 eV for the majority spin and 2.42 eV for the minority spin, which add in squares. In these sums the two spins have 0.32 and 0.51 states per eV and atom, with root-mean-square velocities of 3.44 and 2.52 × 10⁵ m/s. With one relaxation time, the current's spin polarisation is 8%, in favour of the majority spin."]}, "run_times": {"this_property": ["r²SCAN single point with band energies, 35 runs (11 atoms, 588 k-points, spin-polarised): from 36 s (bands at 404 k-points) to 82 s (bands at 384 k-points) on 16 vCPUs, summing to 33 min.", "BoltzTraP2, band interpolation and Boltzmann transport, 4 runs (11 atoms): from 8 s (19 bands, 128 irreducible k-points) to 48 s (18 bands, 2,799 irreducible k-points) on 4 vCPUs (AMD EPYC), summing to 84 s.", "BoltzTraP2, band interpolation and Boltzmann transport (11 atoms, 19 bands, 7,676 irreducible k-points): 5.7 min on 32 vCPUs (AMD EPYC).", "Together these used 12 vCPU-hours."]}}